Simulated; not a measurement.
{"formula": "Sr6S5", "space_group": "C2/m", "property": "refractive index and optical absorption", "method": {"name": "r²SCAN+rVV10 by independent particles, moved to HSE06's gap, without excitons, local fields, phonons or spin–orbit coupling", "program": "dft", "known_error": "In our tests on 54 crystals with direct gaps over 1.2 eV, it missed the refractive index measured below the gap by 3% on average, while Abbe numbers were about a quarter too high, and absorption near the edge was often only half the measured."}, "notes": ["Coordinates of k are in the reciprocal axes of the conventional cell."], "caution": "The crystal's structure or ground state is in some doubt; see the notes after the results.", "structure": {"cell": {"a": 7.37, "b": 12.763, "c": 7.371, "beta": 109.49}, "sites": [["Sr", "4i", 0.25, 0, 0.7506], ["Sr", "8j", 0.2502, 0.1667, 0.2505], ["S", "2a", 0, 0, 0], ["S", "4g", 0, 0.3325, 0], ["S", "4h", 0, 0.1665, 0.5]], "relaxed_in": "r²SCAN+rVV10", "starting_structure": "a calculated one from the Alexandria database"}, "values": {"refractive_index_at_long_wavelengths": 2.43, "electronic_permittivity": 5.89, "refractive_index_at_589_nm": 2.16, "refractive_index_at_589_nm_by_polarisation": {"at 42° from c": 1.9, "at 22° from a": 2.23, "along b": 2.35}, "birefringence_at_long_wavelengths": 0.013, "birefringence_at_589_nm": 0.449, "abbe_number": null, "onset_of_direct_absorption_at_1_per_μm_eV": 0.92, "onset_above_band_gap_eV": 0.22, "onset_of_direct_absorption_at_10_per_μm_eV": 1.73, "direct_absorption_at_589_nm_per_μm": 16, "efficiency_of_an_ideal_solar_cell_0.5_μm_thick_by_direct_absorption_percent": 19.9}, "ground_state": {"method": "r²SCAN+rVV10", "program": "dft", "energy_above_hull_meV_per_atom": 41, "magnetic_order": "none"}, "notes_on_the_results": {"notes": ["Every transition is moved up by 0.38 eV, which makes the least direct gap 0.78 eV, as in HSE06. The band gap in HSE06 is 0.71 eV, and without phonons nothing is absorbed between the two.", "The transition across r²SCAN+rVV10's least direct gap, at the zone-boundary point k = (0, 1, 0), is forbidden or nearly so: its Kane energy 2|p|²/m is under 0.01 eV. No transition at that point up to 3.0 eV higher has a mean Kane energy of 1 eV.", "Some polarisation reaches 1 per μm at 0.89 eV, and at 1.00 eV all of them do, a spread of 0.11 eV.", "Up to 8 eV, the mean ε₂, smoothed, has peaks of 3.8 at 1.9 eV and 4.7 at 6.2 eV.", "Light of 589 nm lies above the direct gap, so the index there is the real part of a complex one, which we haven't tested and which can change fast with the wavelength. The mean index doesn't rise from 656 nm to 486, where it is 2.46 and 2.00, so it has no Abbe number.", "Sunlight (AM1.5G) offers 60.4 mA/cm² above the band gap of 0.71 eV, of which a film 500 nm thick on a mirror, with no reflection at its front, absorbs 50.8. With only the radiative loss of a perfect absorber with that gap, a film's efficiency would be 19.9%.", "The onsets share the error of HSE06's gap. In our tests on 27 semiconductors to which it gave under 1 eV, HSE06 missed the measured gap by 0.2 eV on average.", "The remaining notes are on the crystal's structure and ground state.", "In r²SCAN+rVV10, a gap as narrow as this crystal's is often half the real one, or less."]}, "run_times": {"this_property": ["HSE06 single point with band energies (11 atoms, 60 k-points, bands at 5 k-points): 2.1 min on 16 vCPUs (Intel Xeon).", "r²SCAN+rVV10 single point with independent-particle optics, 2 runs (11 atoms, 96 k-points): 28 s (1 k-point for the optics, 45 empty bands) and 9.9 min (88 empty bands) on 4 vCPUs (AMD EPYC).", "Together these used 75 vCPU-minutes."]}}